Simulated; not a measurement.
{"formula": "CuMg14CoO16", "space_group": "Pmmm", "property": "phonon spectrum", "method": {"name": "harmonic phonons by finite displacements in r²SCAN+U", "program": "Our DFT code for the forces and phonopy 4.13 for the dynamical matrices, with our own scripts for the force constants, their interpolation and the sums", "known_error": "In our tests of r²SCAN, 11 of 136 crystals with a measured structure had an imaginary mode, and in 7 crystals whose lowest mode was at 20i to 73i cm⁻¹, VASP's lay within 9 cm⁻¹ of it. Those tests had phonopy's usual interpolation, and not this one, which hasn't been tested against measurement. It's least sure for the softest sound waves, which it can make too stiff or too soft, above all in layers, chains or molecules."}, "notes": ["The force constants are from frozen waves at 8 distinct wavevectors, on a superlattice that is at least 8 Å across.", "Its magnetic state has less symmetry than its space group, as has any distortion that comes with it, which can split modes, and where it makes two kinds of one named point, the softer is listed.", "The LO–TO splitting is from Born charges and ε∞ found by perturbation theory in our DFT code with PBEsol+U, on the crystal as relaxed in PBEsol+U, with a U of 3.32 eV on Co and 7 eV on Cu, so the longitudinal modes and the highest frequency are less sure than the rest.", "The optical frequencies at Γ are without the shift of the longitudinal modes.", "The zone's boundary is listed only where a wave doubles the cell.", "But for a few atoms, the crystal's cell is nearly 16 copies of a smaller one.", "The smaller cell's bands and phonon branches are folded into this one's zone, so a gap may be direct, or a state or mode lie at Γ, only by that folding.", "A negative frequency is an imaginary one.", "Wavevectors q are in the reciprocal axes of the conventional cell.", "The remaining notes are on the crystal's structure and ground state.", "r²SCAN binds monovalent Cu in oxides too weakly against divalent Cu and the metal, by about 0.1 eV for each Cu atom in our test against measurement. So it makes Cu₂O unstable against CuO and Cu, though the real one is stable.", "r²SCAN+U can choose the wrong magnetic order, or give one to a crystal that really has none.", "With a U, an order of the d orbitals can distort a crystal far more than it really does."], "caution": "Some of these results are doubtful; see the notes after them.", "values": {"has_imaginary_modes": true, "most_imaginary_frequency_cm-1": -268, "most_imaginary_at": "q = (1/2, 1/2, 0)", "highest_frequency_cm-1": 684, "optical_frequencies_at_gamma_cm-1": [159, 171, 175, 192, 202, 204, 209, 215, 218, 219, 220, 259, 260, 263, 265, 278, 282, 284, 286, 288, 304, 308, 314, 314, 316, 317, 321, 326, 333, 343, 349, 350, 355, 355, 361, 362, 364, 366, 374, 375, 377, 379, 382, 385, 385, 389, 389, 403, 404, 410, 410, 411, 414, 416, 418, 419, 424, 425, 427, 429, 432, 432, 439, 440, 444, 452, 454, 455, 456, 459, 461, 462, 465, 474, 480, 487, 495, 500, 503, 505, 506, 513, 536, 547, 548, 575, 579, 583, 589, 593, 606, 619, 632], "highest_longitudinal_frequency_at_gamma_cm-1": 682, "frequencies_at_zone_boundary_cm-1": {"q = (1/2, 1/2, 0)": [-268, 167, 181, 187, 193, 200, 215, 240, 241, 246, 248, 250, 252, 258, 259, 261, 262, 263, 265, 273, 273, 284, 288, 291, 295, 295, 296, 297, 299, 329, 336, 337, 348, 350, 351, 352, 354, 355, 358, 359, 360, 360, 360, 360, 368, 387, 391, 393, 394, 395, 398, 399, 400, 404, 404, 407, 409, 409, 413, 417, 418, 419, 419, 419, 420, 425, 426, 438, 457, 459, 463, 465, 465, 467, 467, 468, 469, 483, 486, 496, 502, 528, 537, 543, 553, 568, 578, 579, 583, 591, 592, 597, 616, 618, 619, 628], "q = (1/2, 0, 0)": [-267, 161, 179, 185, 196, 207, 208, 217, 222, 244, 249, 258, 260, 262, 266, 268, 269, 269, 275, 276, 276, 286, 290, 301, 307, 309, 316, 316, 323, 323, 330, 331, 338, 338, 345, 346, 347, 348, 349, 351, 358, 360, 364, 364, 364, 365, 368, 368, 368, 370, 378, 382, 388, 391, 395, 397, 401, 408, 412, 415, 421, 421, 424, 428, 433, 435, 439, 442, 446, 459, 464, 470, 475, 480, 482, 492, 497, 502, 513, 517, 523, 525, 550, 553, 570, 570, 571, 572, 578, 580, 589, 591, 591, 604, 605, 620], "q = (1/2, 0, 1/2)": [-266, 165, 179, 191, 193, 202, 212, 229, 237, 246, 253, 256, 256, 257, 265, 271, 272, 278, 279, 279, 280, 280, 282, 286, 287, 290, 290, 293, 300, 321, 336, 338, 340, 348, 354, 360, 362, 362, 365, 366, 367, 368, 372, 373, 374, 379, 379, 382, 383, 387, 388, 389, 389, 390, 394, 397, 398, 399, 400, 402, 403, 405, 406, 414, 423, 448, 448, 452, 455, 459, 463, 464, 470, 473, 486, 488, 494, 501, 501, 505, 509, 514, 518, 524, 555, 577, 578, 580, 582, 592, 592, 604, 606, 609, 609, 624], "q = (1/2, 1/2, 1/2)": [-262, 166, 176, 193, 194, 204, 219, 231, 232, 238, 238, 240, 242, 250, 254, 256, 261, 268, 272, 274, 276, 283, 287, 288, 290, 290, 292, 318, 319, 323, 325, 326, 327, 368, 370, 371, 372, 375, 375, 377, 380, 382, 382, 385, 386, 387, 388, 388, 391, 393, 393, 394, 397, 401, 401, 402, 403, 406, 407, 410, 415, 418, 421, 422, 423, 424, 432, 435, 435, 438, 438, 439, 440, 444, 467, 470, 481, 482, 482, 484, 519, 537, 545, 546, 546, 547, 552, 562, 583, 599, 606, 614, 623, 624, 624, 633], "q = (0, 0, 1/2)": [108, 109, 110, 111, 151, 152, 192, 193, 196, 204, 209, 219, 229, 240, 256, 256, 257, 260, 261, 267, 281, 287, 299, 301, 302, 304, 308, 309, 311, 318, 341, 343, 345, 351, 354, 359, 363, 364, 370, 371, 374, 376, 385, 385, 389, 390, 396, 398, 398, 402, 402, 405, 407, 408, 408, 412, 416, 417, 419, 424, 426, 426, 429, 433, 435, 437, 438, 438, 441, 448, 452, 458, 462, 468, 475, 478, 481, 488, 488, 490, 517, 518, 525, 525, 532, 536, 541, 541, 549, 554, 603, 611, 618, 632, 661, 671], "q = (0, 1/2, 0)": [111, 113, 114, 116, 159, 171, 186, 192, 200, 203, 207, 209, 235, 240, 248, 254, 267, 268, 270, 271, 277, 279, 291, 296, 296, 303, 313, 313, 314, 322, 334, 335, 341, 342, 344, 346, 364, 366, 374, 377, 379, 381, 384, 386, 387, 389, 390, 391, 393, 396, 401, 403, 405, 407, 410, 412, 415, 417, 418, 419, 422, 427, 431, 433, 434, 434, 442, 445, 447, 448, 455, 459, 461, 464, 470, 475, 487, 487, 488, 492, 515, 522, 524, 527, 529, 533, 534, 537, 557, 572, 604, 605, 619, 623, 678, 680], "q = (0, 1/2, 1/2)": [126, 134, 139, 142, 145, 153, 166, 171, 188, 190, 232, 233, 236, 248, 249, 252, 268, 272, 272, 278, 281, 283, 290, 290, 294, 296, 298, 300, 302, 304, 308, 311, 352, 354, 357, 358, 360, 374, 377, 378, 382, 385, 385, 387, 395, 397, 398, 399, 400, 401, 401, 405, 405, 408, 408, 409, 415, 416, 417, 420, 421, 421, 430, 432, 433, 436, 441, 441, 443, 447, 450, 454, 456, 459, 461, 463, 488, 494, 496, 496, 513, 517, 523, 527, 536, 539, 545, 551, 556, 556, 560, 573, 650, 659, 678, 684]}, "dispersion_cm-1": {"(ζ, 0, 0)": {"ζ = 0": [0, 0, 0, 159, 171, 175, 193, 202, 205, 209, 215, 218, 219, 220, 259, 260, 263, "…", 593, 606, 619, 632, 648], "ζ = 1/4*": [74, 110, 115, 175, 177, 192, 198, 219, 220, 226, 229, 232, 235, 244, 259, "…", 600, 611, 613, 631, 642], "ζ = 1/2": [-267, 161, 179, 185, 196, 207, 208, 217, 222, 244, 249, 258, 260, 262, 266, "…", 591, 591, 604, 605, 620]}, "(0, ζ, 0)": {"ζ = 0": [0, 0, 0, 159, 171, 175, 192, 202, 204, 209, 215, 218, 219, 220, 259, 260, 263, "…", 593, 605, 619, 632, 682], "ζ = 1/4*": [59, 60, 88, 152, 155, 177, 187, 192, 206, 210, 212, 217, 221, 246, 253, "…", 600, 609, 623, 656, 684], "ζ = 1/2": [111, 113, 114, 116, 159, 171, 186, 192, 200, 203, 207, 209, 235, 240, 248, "…", 605, 619, 623, 678, 680]}, "(0, 0, ζ)": {"ζ = 0": [0, 0, 0, 159, 171, 175, 194, 202, 204, 209, 215, 218, 219, 220, 259, 260, 263, "…", 593, 606, 619, 632, 669], "ζ = 1/4*": [57, 58, 80, 147, 153, 172, 193, 195, 204, 212, 213, 222, 229, 234, 240, "…", 608, 609, 632, 643, 671], "ζ = 1/2": [108, 109, 110, 111, 151, 152, 192, 193, 196, 204, 209, 219, 229, 240, 256, "…", 611, 618, 632, 661, 671]}}, "density_of_states": {"bin_width_cm-1": 40, "percent_of_modes": [0, 0, 1, 2, 4, 5, 9, 10, 7, 16, 17, 10, 4, 6, 5, 3, 2, 0], "percent_imaginary": 0.5}, "mean_frequency_cm-1": null, "zero_point_energy_meV_per_atom": null, "vibrational_entropy_J_per_K_mol_atoms": null, "isochoric_heat_capacity_J_per_K_mol_atoms": null}, "structure": {"cell": {"a": 4.202, "b": 8.358, "c": 8.5}, "sites": [["Cu", "1a", 0, 0, 0], ["Mg", "1c", 0, 0, 0.5], ["Mg", "1e", 0, 0.5, 0], ["Mg", "2o", 0.5, 0.2477, 0], ["Mg", "2p", 0.5, 0.2498, 0.5], ["Mg", "2s", 0.5, 0, 0.2513], ["Mg", "2t", 0.5, 0.5, 0.2499], ["Mg", "4u", 0, 0.2479, 0.2511], ["Co", "1g", 0, 0.5, 0.5], ["O", "1b", 0.5, 0, 0], ["O", "1d", 0.5, 0, 0.5], ["O", "1f", 0.5, 0.5, 0], ["O", "1h", 0.5, 0.5, 0.5], ["O", "2m", 0, 0.2439, 0], ["O", "2n", 0, 0.2501, 0.5], ["O", "2q", 0, 0, 0.2606], ["O", "2r", 0, 0.5, 0.2437], ["O", "4v", 0.5, 0.2502, 0.2495]], "relaxed_in": "r²SCAN+U (U = 2.3 eV on Co)", "starting_structure": "a calculated one from the Materials Project"}, "ground_state": {"method": "r²SCAN+U", "program": "our DFT code", "energy_above_hull_meV_per_atom": 17, "magnetic_order": "antiferromagnetic"}, "notes_on_the_results": {"notes": ["For the interpolation, each force constant, apart from the dipoles' part, which is summed by Ewald's method, is shared among its pair's periodic images, with weights that fall as the seventh power of their distance, and the shares are then adjusted to meet Born and Huang's conditions of rotational invariance and zero stress. That leaves the modes at the superlattice's own wavevectors as they were calculated.", "There are imaginary modes at 4 of the 8 wavevectors that were calculated. The lowest calculated mode is 268i cm⁻¹ at q = (1/2, 1/2, 0). It has 92% of its kinetic energy on O. O moves furthest. So the crystal, as calculated, would distort at 0 K.", "The sums over the modes don't count as values, since they need every mode to be real. With every imaginary mode, which is 0.5% of all, taken as a real one of the same size, the sums over the zone give a mean frequency of 385 cm⁻¹, a zero-point energy of 71.6 meV per atom, and at 298 K an entropy of 14.5 and a heat capacity of 18.7 J/(K·mol of atoms).", "The forces are those of its calculated antiferromagnetic order at 0 K.", "Its d or f orbitals are ordered, and how its modes split depends on which of their states the search found.", "The dispersion's lines are in the reciprocal axes of the conventional cell, and run from Γ up to the wave that doubles the primitive cell. A point with * is interpolated, which is least sure for the lowest branches, and can make a real mode imaginary, or an imaginary one real. At ζ = 0 the longitudinal modes have their shift for that direction. On a superlattice under 10 Å across, a low mode with * can be off by half or more, as one was in our test of HfVGe. The moments make some equivalent directions unlike. Each line is only one of those, and its indices don't say which. Only the lowest and the highest modes are listed, and … stands for the rest.", "The remaining notes are on the crystal's structure and ground state.", "The crystal's relaxation began in space group P4/mmm with 32 atoms in the primitive cell, and didn't keep that symmetry.", "Against the structure on which the magnetic orders were first compared, the lowest one's relaxation strains the crystal by up to 1.0% and shifts atoms by up to 0.07 Å.", "The crystal has moments on Cu, which has no U, and in our tests on such compounds the gap in r²SCAN+U was typically a third of HSE06's."]}, "run_times": {"this_property": ["Our DFT code, r²SCAN+U single point, 865 runs (spin-polarised): from 76 s (64 atoms, 96 k-points) to 19 min (128 atoms, 48 k-points) on 16 vCPUs, summing to 85 h.", "Our DFT code, PBEsol+U single point, 2 runs (64 atoms, 3×3×3 k-mesh, spin-polarised): 30 to 37 s each on 16 vCPUs (AMD EPYC).", "Our DFT code, PBEsol+U search for the lowest filling of the orbitals (64 atoms, 8 k-points, spin-polarised, light settings): 6.8 min on 16 vCPUs (Intel Xeon).", "Our DFT code, PBEsol+U relaxation, 2 runs (64 atoms, spin-polarised): 1.7 min (3×3×3 k-mesh, 9 steps) and 3.2 min (72 k-points, 2 steps) on 16 vCPUs.", "Our DFT code, PBEsol+U single point with band energies, 3 runs (64 atoms, 72 k-points, spin-polarised): from 3.0 min (bands at 106 k-points) to 4.5 min (bands at 66 k-points) on 16 vCPUs, summing to 11 min.", "Our DFT code, PBEsol+U DFPT permittivity and Born charges with their ground state (64 atoms, 48 k-points, 4×4×4 k-mesh for the field's response in a reduced basis, spin-polarised): 30 min on 32 vCPUs (Intel Xeon).", "phonopy, phonon spectrum and thermal properties from given force constants (32 atoms): 72 s on 4 vCPUs (Intel Xeon).", "phonopy, phonon spectrum and thermal properties from given force constants (32 atoms): 3.2 min on 1 vCPU (Intel Xeon).", "phonopy, phonon density of states from given force constants (32 atoms): 58 s on 1 vCPU (Intel Xeon).", "phonopy, phonon dispersion from given force constants (32 atoms): 2 s on 1 vCPU (Intel Xeon).", "Together these used 1383 vCPU-hours."]}}